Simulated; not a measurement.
{"formula": "Zr3MnFe8", "space_group": "R3m", "property": "Bader charges", "method": {"name": "r²SCAN, with Bader's analysis of the density", "program": "our DFT code", "known_error": "In our tests on over 100 crystals, our DFT code's and VASP's mean charges of an element differed by 0.01 e in the median, and by about 0.3 e at most, in perchlorates, where our DFT code's match a calculation with all the electrons."}, "notes": ["Sites are numbered by element in the order of the structure's list, and are given only where an element's atoms differ by 0.05 e or more.", "A Bader charge is not an oxidation state: in a salt it's usually smaller, and in an alloy it also counts how the atoms share the space.", "Our own script averages the atoms' charges, and gives any maximum of the density on a bond between two like atoms of a non-metal or metalloid to those atoms.", "Electrons between the atoms, as in an electride, count as an atom's unless the density has a maximum there.", "The remaining notes are on the crystal's structure and ground state.", "r²SCAN can give a metal moments that are too large, or that the real one lacks, and can choose the wrong order."], "values": {"mean_charges_e": {"Zr": 1.38, "Mn": 0.26, "Fe": -0.55}, "charges_of_unlike_sites_e": {"Zr1": 1.42, "Zr2": 1.33, "Zr3": 1.37, "Fe1": -0.43, "Fe2": -0.65, "Fe3": -0.57, "Fe4": -0.54}, "mean_basin_volumes_Å3": {"Zr": 14.2, "Mn": 14.1, "Fe": 14.5}}, "structure": {"cell": {"a": 4.955, "c": 24.301}, "sites": [["Zr", "3a", 0, 0, 0], ["Zr", "3a", 0, 0, 0.1284], ["Zr", "3a", 0, 0, 0.5081], ["Mn", "3a", 0, 0, 0.6291], ["Fe", "3a", 0, 0, 0.3156], ["Fe", "3a", 0, 0, 0.8159], ["Fe", "9b", 0.1675, 0.8325, 0.3983], ["Fe", "9b", 0.1672, 0.8328, 0.9]], "relaxed_in": "r²SCAN", "starting_structure": "a calculated one, made by putting other elements into a structure from the Materials Project or the Crystallography Open Database and relaxing it with the learned potential PET-OMat"}, "ground_state": {"method": "r²SCAN", "program": "our DFT code", "energy_above_hull_meV_per_atom": 0, "magnetic_order": "ferrimagnetic"}, "run_times": {"this_property": ["Our DFT code, r²SCAN single point with Bader charges (12 atoms, 500 k-points, spin-polarised): 42 s on 16 vCPUs (AMD EPYC)."]}}